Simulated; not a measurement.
{"formula": "ZrCo2Ga3", "space_group": "Cmcm", "property": "altermagnetism and spin splitting", "method": {"name": "r²SCAN", "program": "dft", "known_error": "Its classing of a given order agreed with a second analysis for all 137 antiferromagnets in our tests, so it is as sure as the calculated order and structure."}, "notes": ["The remaining notes are on the crystal's structure and ground state.", "r²SCAN puts the magnetic metals Cr, Fe and Co too low in energy beside many of their compounds, so one that has been made can seem unstable, most of all where that element is among its competing phases."], "caution": "The crystal's structure or ground state is in some doubt; see the notes after the results.", "values": {"is_altermagnet": false, "largest_spin_moment_within_a_sphere_μB": 0.76}, "structure": {"cell": {"a": 8.691, "b": 7.681, "c": 5.24}, "sites": [["Zr", "4c", 0, 0.1212, 0.25], ["Co", "8e", 0.2682, 0, 0], ["Ga", "4c", 0, 0.4932, 0.25], ["Ga", "8g", 0.1682, 0.7721, 0.25]], "relaxed_in": "r²SCAN", "starting_structure": "a calculated one from the Alexandria database"}, "ground_state": {"method": "r²SCAN", "program": "dft", "energy_above_hull_meV_per_atom": 91, "magnetic_order": "antiferromagnetic"}, "notes_on_the_results": {"notes": ["In the calculated order, spins are opposed in all of the Co–Co pairs at 2.62 Å. The real crystal's pattern can be another.", "It isn't an altermagnet, since a translation takes one spin's atoms to the other's, which makes the two spins' bands the same at every k-point. None of the orders that were searched is one.", "The remaining notes are on the crystal's structure and ground state.", "DFT often gives a metal weak moments that the real one lacks, so this one's may not be real."]}}